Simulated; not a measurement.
{"what": "Modifying a surface, as before an etch: N replaced by 3 F, on bare HfN(100)", "coverage": "2 exchanges in the cell, which is 2.5 per nm², or 1/4 for each (1×1) cell of the unreconstructed face", "series": "The coverage changes, through 1, 2, 4, 6 and 8 in the cell.", "method": "Plane-wave PAW DFT in our DFT code, with a smooth cutoff centred on 570 eV, a shifted 4×4 mesh, a dipole correction, and Gaussian smearing of 0.2 eV, extrapolated to zero. Slabs and gases were relaxed in r²SCAN+rVV10. RPBE and rev-vdW-DF2 are single points on the r²SCAN+rVV10 structures and lattice, and of those only rev-vdW-DF2 has dispersion. The cell keeps the untreated lattice, so a modified layer can be strained. Energies have no zero-point, thermal or spin–orbit terms, and none is a barrier. Each slab's energy had a search for lower electronic states, spin-polarised ones included. Each gas is the lowest of a few shapes, in each functional's own lowest spin, which needn't be the measured ground state.", "starting_surface": "Hf₃₂N₃₂, over 81.5 Å². The slab was cut from the bulk crystal, with 4 atomic layers. The lowest 2 are held at the bulk's places.", "search": "Basin hopping with short anneals, on the learned potentials PET-MAD-XS and PET-MAD-S (1.6), which have no spin, tried 7,525 structures, with the added atoms on the surface, in its bonds and beneath it. The lowest structures on like materials and with other added elements were also tried here, first on a learned potential. The surface's own atoms could move, but none was added or lost beyond the exchange, which fixes only the net composition. A structure didn't count if a molecule had come off, if two like added atoms had bonded, if one lay among the held atoms, or if it stood over 6 Å above the starting top. DFT calculated 16 of them and relaxed 2, with PET-MAD-S choosing the optimiser's steps. DFT ranked them without spin, apart from the few that had a search for lower states, and then tried 1 of the others again with spin. The lowest in this cell needn't be the real surface's form, nor one that it can reach.", "known_errors": "This surface's values haven't been checked against measurements. On elemental metals, r²SCAN+rVV10 overbound 14 measured adatoms by a mean 12% of their bonds (0.41 eV), and RPBE erred by 5%. Against nine measured enthalpies of reactions among main-group gases, the bare electronic energies were off by a mean 2% (0.16 eV) in r²SCAN+rVV10, 8% in RPBE, 5% in rev-vdW-DF2 and 2% in HSE06. Against four of tungsten's fluorides, which also lack spin–orbit coupling, r²SCAN+rVV10 overbound by a mean 7% (0.9 eV). Removal energies haven't been checked against measurements, and aren't etch rates. They can jump by several eV between coverages, with how well the hole heals. Of about 1,600 whose remaining atoms another calculation also reached, a fifth were over 10% lower with the rest in its lowest known form. RPBE's removal energies can be far below the others'. In one test each on Si, TiN and HfO₂, relaxing the slabs in RPBE at its own volume raised them by 1, 5 and 19% (up to 0.65 eV), which closed under a fifth of that difference. A second search, twice as hard and from another seed, ended over 0.05 eV a cell above or below the first in 3 of 78 plain overlayers, and in 33 of 76 rebuilt layers. Those 33 differed by a median 3% of the mean reaction energy (0.04 eV), and four by over 10%. On the same structures and one k-point, VASP differed from our DFT code by a mean 0.7% in both 173 reaction energies (0.01 eV) and 100 removal energies (0.03 eV).", "doubts": ["Some of these results are doubtful; see the notes after them."], "lowest_structure_in_r²SCAN+rVV10": "The added atoms lie on the surface, and break none of its back bonds.", "reaction_energies_eV (negative is downhill)": [{"reaction": "N(surface) + 3 HF(g) → 3 F(surface) + NH₃(g)", "mean_from_the_starting_surface": {"r²SCAN+rVV10": -5.25, "RPBE": -4.21, "rev-vdW-DF2": -4.45}, "methods_on_its_sign": "they agree", "mean_from_1_to_2_in_the_cell": {"r²SCAN+rVV10": -4.82, "RPBE": -3.39, "rev-vdW-DF2": -4.21}}, {"reaction": "N(surface) + 3/2 F₂(g) → 3 F(surface) + 1/2 N₂(g)", "mean_from_the_starting_surface": {"r²SCAN+rVV10": -12.69, "RPBE": -11.5, "rev-vdW-DF2": -11.74}, "methods_on_its_sign": "they agree"}], "taking_off_an_atom": {"about": "The energy to take one atom of the surface into the gas, alone or with ligands from within 5 Å. PET-MAD-S ranked up to 12 unlike atoms that have enough within that reach, mostly with only their own and the nearest others, and DFT relaxed what the easiest of those left behind. That had no further search, so each value is an upper bound on its reaction's energy in this cell. A lone atom was taken from a modified site. Bonds and moves are net changes, since a like atom can drop into the hole. Only these products were tried.", "from_this_surface": [{"leaves_as": "HfF(g)", "its_unpaired_electrons_in_r²SCAN+rVV10": 1, "energy_eV": {"r²SCAN+rVV10": 7.4, "RPBE": 5.6, "rev-vdW-DF2": 6.97}, "methods_on_the_sign": "they agree", "bonds_cut": {"Hf–N": 4, "Hf–F": 1}, "its_ligands": "It had 1 of its 1 ligand already.", "atoms_tried": 5, "largest_move_of_the_rest_Å": 0.29, "doubts": ["Some of these results are doubtful; see the notes after them."], "notes_on_the_results": {"doubts": ["It's magnetic in r²SCAN+rVV10 (1.0 μB over all atoms) but hardly or not at all in RPBE, so that may be r²SCAN's known excess of magnetism."]}}, {"leaves_as": "HfF₄(g)", "its_unpaired_electrons_in_r²SCAN+rVV10": 0, "energy_eV": {"r²SCAN+rVV10": 5.83, "RPBE": 3.29, "rev-vdW-DF2": 4.94}, "methods_on_the_sign": "they agree", "bonds_cut": {"Hf–N": 3, "Hf–F": 5}, "its_ligands": "It had 2 of its 4 ligands, and took 2 from other atoms.", "atoms_tried": 4, "largest_move_of_the_rest_Å": 0.37, "doubts": ["Some of these results are doubtful; see the notes after them."], "notes_on_the_results": {"doubts": ["It's magnetic in r²SCAN+rVV10 (1.1 μB over all atoms) but hardly or not at all in RPBE, so that may be r²SCAN's known excess of magnetism."]}}, {"leaves_as": "NF₃(g)", "its_unpaired_electrons_in_r²SCAN+rVV10": 0, "energy_eV": {"r²SCAN+rVV10": 18.69, "RPBE": 16.25, "rev-vdW-DF2": 17.41}, "methods_on_the_sign": "they agree", "bonds_cut": {"Hf–N": 5, "Hf–F": 4}, "its_ligands": "It had none of its 3 ligands, and took 3 from other atoms.", "atoms_tried": 5, "largest_move_of_the_rest_Å": 0.29, "doubts": ["Some of these results are doubtful; see the notes after them."], "notes_on_the_results": {"doubts": ["It's magnetic in r²SCAN+rVV10 (1.0 μB over all atoms) but hardly or not at all in RPBE, so that may be r²SCAN's known excess of magnetism."]}}], "from_the_starting_surface": [{"leaves_as": "Hf(g)", "its_unpaired_electrons_in_r²SCAN+rVV10": 2, "energy_eV": {"r²SCAN+rVV10": 8.68, "RPBE": 7.59, "rev-vdW-DF2": 8.72}, "methods_on_the_sign": "they agree", "bonds_cut": {"Hf–N": 5}, "atoms_tried": 1, "largest_move_of_the_rest_Å": 0.16}]}, "the_modified_layer": {"about": "All in r²SCAN+rVV10, as means over each group. For the surface's own atoms, two numbers are the values before and after the modification. Bonds are judged by distance. A back bond joins two of the starting surface's atoms, other than H and terminal groups, and counts as broken once it's 25% longer or another atom has gone into it. ICOHP (more negative for a stronger covalent bond, and not a bond energy) and the bond order ICOBI come from our DFT code's own, still provisional projection, and compare only between bonds of the same elements. Bader's charges are left out where their basins are in doubt. Löwdin's depend on the projection, and show only trends.", "added_atoms": [{"atoms": "4 F, bonded to 2 Hf", "height_over_those_Å": 1.41, "Bader_charge_e": -0.76, "Löwdin_charge_e": -0.43, "F–Hf": {"length_Å": 2.134, "range_Å": [2.04, 2.26], "ICOHP_eV": -3.96, "ICOBI": 0.42}}, {"atoms": "2 F, bonded to 1 Hf", "height_over_those_Å": 1.91, "Bader_charge_e": -0.72, "Löwdin_charge_e": -0.44, "F–Hf": {"length_Å": 1.919, "ICOHP_eV": -7.16, "ICOBI": 0.83}}], "lowest_and_highest_added_atom_over_the_starting_top_Å": [1.28, 2.01], "mean_distance_to_the_nearest_like_added_atom_Å": {"F": 2.84}, "the_surface's_atoms": [{"atoms": "6 Hf, bonded to 1 F of the added atoms", "rise_Å": 0.14, "Bader_charge_e": [2.04, 2.13], "change_of_Löwdin_charge_e": 0.17, "back_bonds_an_atom": {"before": 5.0, "kept": 4.3, "lost_in_the_exchange": 0.7}, "kept_back_bonds": {"to": "N", "length_Å": [2.234, 2.253], "ICOHP_eV": [-4.1, -3.87], "ICOBI": [0.589, 0.538]}}, {"atoms": "2 Hf, bonded to 2 F of the added atoms", "rise_Å": 0.17, "Bader_charge_e": [2.04, 1.82], "change_of_Löwdin_charge_e": 0.11, "back_bonds_an_atom": {"before": 5.0, "kept": 3.0, "lost_in_the_exchange": 2.0}, "kept_back_bonds": {"to": "N", "length_Å": [2.221, 2.286], "ICOHP_eV": [-4.15, -3.51], "ICOBI": [0.601, 0.515]}}], "broken_back_bonds_in_the_cell": 0, "the_cell's_net_and_summed_absolute_moments_μB": {"after": [0.94, 0.9], "note": "0.9 of that last sum lies on the held atoms at the slab's back, and not in the modified layer."}}, "levels_eV": {"work_function_before_and_after": {"r²SCAN+rVV10": [2.45, 4.69], "RPBE": [2.22, 4.49], "rev-vdW-DF2": [2.84, 4.92]}, "its_change": {"r²SCAN+rVV10": 2.24, "RPBE": 2.27, "rev-vdW-DF2": 2.08}}, "other_structures": {"others_that_r²SCAN+rVV10_relaxed_to_within_0.01_to_0.2_eV_a_cell": 0, "some_with_other_sites_or_bonds (which needn't be the next lowest)": [{"r²SCAN+rVV10_energy_above_this_one_eV_a_cell": 1.39, "added_atoms": "5 F bonded to 2 Hf; 1 F bonded to 1 Hf. Broken bonds of the surface's own: 1."}]}, "structure": {"about": "Relaxed in r²SCAN+rVV10, in Cartesian Å, and without its 32 deepest atoms.", "cell": [[9.03, 0.0, 0.0], [0.0, 9.03, 0.0], [0.0, 0.0, 26.0]], "added": ["F 4.60 8.94 10.85", "F 2.17 2.34 10.85", "F 5.62 5.28 10.28", "F 7.54 3.36 10.28", "F 0.87 7.64 10.19", "F 8.09 5.83 10.12"], "others": ["Hf 2.29 2.26 8.94", "Hf 4.52 0.03 8.94", "Hf 8.95 4.40 8.85", "Hf 6.66 6.69 8.85", "Hf 4.46 4.55 8.77", "Hf 6.80 2.20 8.77", "N 6.81 8.98 8.76", "N 2.21 4.56 8.76", "N 4.55 2.30 8.76", "Hf 0.07 9.01 8.75", "Hf 2.24 6.84 8.75", "N 4.41 6.86 8.65", "N 0.09 2.15 8.65", "N 2.34 0.08 8.64", "Hf 6.79 4.53 6.62", "N 4.47 4.51 6.58", "N 6.77 2.22 6.58", "N 2.27 2.27 6.58", "N 4.53 0.02 6.58", "N 2.27 6.78 6.57", "N 0.01 0.01 6.57", "N 0.01 4.48 6.56", "N 6.74 6.79 6.56", "Hf 9.00 6.74 6.56", "Hf 2.22 4.53 6.50", "Hf 6.78 8.99 6.50", "Hf 0.00 2.26 6.49", "Hf 4.52 6.78 6.49", "Hf 4.53 2.27 6.48", "Hf 2.27 0.02 6.47"]}, "notes_on_the_results": {"doubts": ["It's magnetic in r²SCAN+rVV10 (0.9 μB over all atoms) but hardly or not at all in RPBE, so that may be r²SCAN's known excess of magnetism."]}, "run_times": ["r²SCAN+rVV10 relaxation of the starting surface in our DFT code, with other functionals' single points (64 atoms): 7,246 s on 16 vCPUs (Intel Xeon).", "r²SCAN+rVV10 relaxations of a gas in our DFT code, with other functionals' single points, 8 runs (1 to 5 atoms): 56 to 2,175 s each on 8 vCPUs (AMD EPYC, AMD EPYC 9755, Intel Xeon).", "relaxations with the treatment undone, on the learned potential PET-MAD-S (1.6): 135 s on 32 vCPUs (AMD EPYC 9755).", "r²SCAN+rVV10 relaxations of the surfaces that products leave behind, in our DFT code, with other functionals' single points, 3 runs (63 to 66 atoms): 1,274 to 10,572 s each on 32 vCPUs (AMD EPYC, AMD EPYC 9755, Intel Xeon 6975P-C).", "basin hopping on the learned potentials PET-MAD-XS and PET-MAD-S (1.6), 2 runs (68 atoms): 705 to 857 s each on 16 vCPUs (AMD EPYC, Intel Xeon).", "r²SCAN+rVV10 relaxations of a coverage's candidates in our DFT code, with other functionals' single points, 2 runs (68 atoms): 3,139 to 4,649 s each on 32 vCPUs (AMD EPYC, Intel Xeon 6975P-C).", "relaxations with a learned potential, and not DFT (68 atoms): 1 s on one shared H100."]}